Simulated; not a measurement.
{"formula": "Cs2TiO3", "space_group": "Cmcm", "property": "refractive index and optical absorption", "method": {"name": "r²SCAN by independent particles, moved to HSE06's gap, without excitons, local fields, phonons or spin–orbit coupling", "program": "dft", "known_error": "In our tests on 54 crystals with direct gaps over 1.2 eV, it missed the refractive index measured below the gap by 3% on average, while Abbe numbers were about a quarter too high, and absorption near the edge was often only half the measured."}, "notes": ["The onsets share the error of HSE06's gap. In our tests on 35 oxides of early transition metals to which it gave over 4 eV, HSE06's gap was always wider than the measured one, mostly an edge of absorption, by 1.0 eV on average.", "Coordinates of k are in the reciprocal axes of the conventional cell.", "The remaining notes are on the crystal's structure and ground state.", "In a wide-gap oxide of Ti, V, Nb, Ta, Mo or W, the gap in r²SCAN is typically 0 to 15% below the measured edge of absorption, by our tests."], "caution": "The crystal's structure or ground state is in some doubt; see the notes after the results.", "structure": {"cell": {"a": 12.814, "b": 7.115, "c": 6.162}, "sites": [["Cs", "8g", 0.1553, 0.3011, 0.25], ["Ti", "4c", 0, 0.8464, 0.25], ["O", "4a", 0, 0, 0], ["O", "8g", 0.1146, 0.708, 0.25]], "relaxed_in": "r²SCAN", "starting_structure": "a calculated one from the Alexandria database"}, "values": {"refractive_index_at_long_wavelengths": 1.75, "electronic_permittivity": 3.05, "refractive_index_at_589_nm": 1.78, "refractive_index_at_589_nm_by_polarisation": {"along a": 1.82, "along b": 1.77, "along c": 1.73}, "birefringence_at_long_wavelengths": 0.081, "birefringence_at_589_nm": 0.087, "abbe_number": 38, "onset_of_direct_absorption_at_1_per_μm_eV": 5.34, "onset_above_band_gap_eV": 0.22, "onset_of_direct_absorption_at_10_per_μm_eV": 5.66, "direct_absorption_at_589_nm_per_μm": 0, "efficiency_of_an_ideal_solar_cell_0.5_μm_thick_by_direct_absorption_percent": 0.0}, "ground_state": {"method": "r²SCAN", "program": "dft", "energy_above_hull_meV_per_atom": 13, "magnetic_order": "none"}, "notes_on_the_results": {"notes": ["Every transition is moved up by 1.16 eV, which makes the least direct gap 5.14 eV, as in HSE06. The band gap in HSE06 is 5.11 eV, and without phonons nothing is absorbed between the two.", "The transition across r²SCAN's least direct gap, at the zone-boundary point k = (1, 0, 0), is weak: its Kane energy 2|p|²/m is 0.10 eV, as a mean over polarisations (0.30 along a, 0.00 along b and 0.00 along c). The first transition at that point whose mean Kane energy is 1 eV or more lies 1.20 eV higher.", "Some polarisation reaches 1 per μm at 5.20 eV, and at 6.06 eV all of them do, a spread of 0.86 eV. By axis, it is first reached at 5.20 eV along a, 6.06 eV along b and 5.47 eV along c.", "Up to 12 eV, the mean ε₂, smoothed by 0.1 eV, has peaks of 0.51 at 5.7 eV, 3.1 at 7.0 eV, 4.1 at 8.6 eV and 4.2 at 9.4 eV.", "The remaining notes are on the crystal's structure and ground state.", "The crystal lies 13 meV per atom above another structure of this formula, one built by analogy with a form of Rb₂TiO₃, in space group Cmce."]}, "run_times": {"this_property": ["HSE06 single point with band energies (12 atoms, 3×3×3 k-mesh, bands at 5 k-points): 12 s on 16 vCPUs (Intel Xeon).", "r²SCAN single point with independent-particle optics (12 atoms, 72 k-points, 36-point k-mesh for the optics, 111 bands, k·p interpolation between the k-points): 1.9 min on 4 vCPUs (Intel Xeon).", "r²SCAN single point with independent-particle optics (12 atoms, 72 k-points, 1 k-point for the optics, 37 empty bands): 47 s on 4 vCPUs (Intel Xeon).", "Together these used 14 vCPU-minutes."]}}